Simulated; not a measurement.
{"formula": "Rb2Cu2VTe4", "space_group": "C222", "property": "band gap", "method": {"name": "HSE06, without phonons or spin–orbit coupling", "program": "dft", "known_error": "In our tests on 44 magnetic insulators of 3d metals, HSE06 missed the measured gap, mostly an edge of absorption, by 0.7 eV on average, and was usually too wide."}, "notes": ["The least direct gap is taken within one spin.", "Spin–orbit coupling, which is left out, may narrow or close this gap.", "In our tests on 257 tellurides, it took 0.2 eV off the gap in the median, and up to 0.6.", "HSE06 can open a false gap in a magnetic chalcogenide, pnictide or intermetallic compound of V, Cr, Fe, Co or Ni that is really a metal, or make a real gap far too wide: in one of our tests three times the measured one.", "HSE06 with spin–orbit coupling isn't set up here for magnets.", "Coordinates of k are in the reciprocal axes of the conventional cell.", "The remaining notes are on the crystal's structure and ground state.", "r²SCAN+rVV10 can give a metal moments that are too large, or that the real one lacks, and can choose the wrong order."], "caution": "The crystal's structure or ground state is in some doubt; see the notes after the results.", "structure": {"cell": {"a": 6.123, "b": 14.312, "c": 6.124}, "sites": [["Rb", "4k", 0.25, 0.25, 0.252], ["Cu", "2a", 0, 0, 0], ["Cu", "2c", 0.5, 0, 0.5], ["V", "2b", 0, 0.5, 0], ["Te", "8l", 0.2481, 0.3998, 0.7524]], "relaxed_in": "r²SCAN+rVV10", "starting_structure": "a guess, made by putting other elements into another crystal's structure, and relaxing or resizing it with learned potentials"}, "values": {"band_gap_eV": 0.49, "gap_type": "indirect", "valence_top_at": "zone-boundary point k = (0, 0, 0.5)", "conduction_bottom_at": "zone-boundary point k = (0, 1, 0)", "least_direct_gap_eV": 0.9, "least_direct_gap_at": "zone-boundary point k = (0, 0, 0.5)", "band_gap_with_spin_orbit_eV": null}, "ground_state": {"method": "r²SCAN+rVV10", "program": "dft", "energy_above_hull_meV_per_atom": 0, "band_gap_eV": 0.0, "band_gap_with_spin_orbit_eV": 0.0, "magnetic_order": "ferromagnetic", "kind_of_order_is_decided_in_this_method": false}, "notes_on_the_results": {"notes": ["Both edges belong to the majority spin.", "The remaining notes are on the crystal's structure and ground state.", "The magnetic order is undecided, since the lowest states are too close to rank with confidence."]}, "run_times": {"this_property": ["HSE06 single point with band energies, 2 runs (9 atoms, 75 k-points, spin-polarised): 3.2 min (bands at 7 k-points) and 3.9 min (bands at 5 k-points) on 16 vCPUs (Intel Xeon).", "HSE06 single point with band energies (9 atoms, 75 k-points, bands at 7 k-points, spin-polarised): 2.1 min on 32 vCPUs (Intel Xeon).", "PBEsol+U single point, 4 runs (9 atoms, 15 k-points, spin-polarised): 13 to 19 s each on 4 vCPUs (Intel Xeon), summing to 67 s.", "PBEsol+U search for the lowest filling of the orbitals (9 atoms, 15 k-points, spin-polarised, light settings): 44 s on 4 vCPUs (Intel Xeon).", "Together these used 3.1 vCPU-hours."]}}